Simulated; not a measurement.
{"formula": "CoGa2", "space_group": "Fddd", "property": "relaxed structure and formation energy", "method": {"name": "r²SCAN", "program": "dft", "known_error": "On alloys and other crystals with few anions or none in our tests, it missed measured formation enthalpies by 0.05 eV per atom and volumes by 1.5% on average. Its competing phases and elements may have used one too. Put on one zero, their energies agreed within 0.13 meV per atom in nine of ten, but about one magnetic run in fifty ended in another state."}, "notes": ["A learned potential took the relaxation's first steps, and DFT finished it. No distortion of lower symmetry was looked for, except any that an order of spins or orbitals brings, so the crystal may be unstable against one.", "The hull is built from a list of measured and predicted phases of these elements, in the same method. Most of those were relaxed by a learned potential and then loosely by DFT, which in a few left the potential's cell as it was.", "In our tests the cohesive energies of 22 transition metals missed by 0.4 eV per atom on average, and a compound carries its elements' errors in proportion.", "The states at the Fermi level are averaged over about 0.1 eV.", "A label such as Ga1 counts that element's sites, in the structure's order.", "The formation energy is relative to ferromagnetic fcc Co (lower in r²SCAN than its usual form) and α-Ga.", "r²SCAN puts the magnetic metals Cr, Fe and Co too low in energy beside many of their compounds, so one that has been made can seem unstable, most of all where that element is among its competing phases. In our tests, the formation energies of CoSb, Co₂P, Zr₂Co, HfCo₂, FeGe, FeSi and Cr₃Si lay about 0.1 to 0.2 eV per atom above measured ones, but those of Pt's alloys with Cr or Fe (CrPt₃, FePt, FePt₃ and Fe₃Pt) lay about as far below."], "structure": {"origin_choice": 2, "cell": {"a": 4.725, "b": 8.795, "c": 16.207}, "sites": [["Co", "16g", 0.125, 0.125, 0.2553], ["Ga", "16f", 0.125, 0.2767, 0.125], ["Ga", "16g", 0.125, 0.125, 0.5238]], "relaxed_in": "r²SCAN", "before_relaxation": {"source": "a calculated one from the Open Quantum Materials Database", "space_group": "Fddd", "origin_choice": 2, "cell": {"a": 4.773, "b": 8.844, "c": 16.276}, "sites": [["Co", "16g", 0.125, 0.125, 0.2554], ["Ga", "16f", 0.125, 0.279, 0.125], ["Ga", "16g", 0.125, 0.125, 0.5323]]}}, "values": {"formation_energy_eV_per_atom": -0.141, "energy_above_hull_meV_per_atom": 63, "cohesive_energy_eV_per_atom": 3.61, "band_gap_eV": 0.0, "states_at_fermi_level_per_eV_per_atom": 0.49, "unenhanced_sommerfeld_coefficient_mJ_per_K2_per_mol_of_atoms": 1.16, "density_g_per_cm3": 7.83, "volume_Å3_per_atom": 14.03, "magnetic_order": "none", "dimensions_of_bonding": 3, "is_polar": false, "nearest_neighbours_Å": {"Co–Ga": 2.41}, "neighbours": {"Co": "8 Ga at 2.41 to 2.51 Å and 2 Co at 2.50 Å", "Ga1": "4 Co (2 at 2.43 and 2 at 2.50 Å) and 5 Ga (1 at 2.67, 2 at 2.82 and 2 at 2.93 Å)", "Ga2": "4 Co (2 at 2.41 and 2 at 2.51 Å) and 4 Ga (2 at 2.61 and 2 at 2.82 Å)"}, "lowest_mixture_of_other_formulas": [{"formula": "CoGa3", "space_group": "P4_2/mnm", "share_of_atoms": 0.667, "formation_energy_eV_per_atom": -0.187, "structure_is_from": "the Materials Project"}, {"formula": "CoGa", "space_group": "Pm-3m", "share_of_atoms": 0.333, "formation_energy_eV_per_atom": -0.189, "structure_is_from": "the Materials Project"}], "energy_above_that_mixture_meV_per_atom": 47}, "notes_on_the_results": {"notes": ["The crystal lies 63 meV per atom above another structure of this formula, one built by analogy with a form of CoZnGa, in space group P4/mmm. That structure has a formation energy of −0.204 eV per atom and 14.6 Å³ per atom, and is listed with 3 atoms in its primitive cell. On its own mesh of k-points, that structure's gap is zero in r²SCAN.", "The relaxed crystal is itself among the listed phases, one built by analogy.", "No lower state came from starting with parallel or opposed spins."]}, "run_times": {"relaxation_and_ground_state": ["The learned potential PET-OMat, first guess at the structure, which DFT may not use (12 atoms): 8 s on 4 vCPUs (Intel Xeon).", "r²SCAN single point, 3 runs (12 atoms): from 16 s (75 k-points, spin-polarised) to 17 s (384 k-points, light settings) on 4 vCPUs (AMD EPYC), summing to 50 s.", "r²SCAN single point, 9 runs: from 11 s (12 atoms, 320 k-points, spin-polarised, light settings) to 51 s (24 atoms, 192 k-points, spin-polarised, light settings) on 16 vCPUs (AMD EPYC), summing to 3.4 min.", "r²SCAN relaxation (12 atoms, 320 k-points, 7 steps): 18 s on 16 vCPUs (AMD EPYC).", "r²SCAN single point with band energies (12 atoms, 320 k-points, bands at 229 k-points): 17 s on 16 vCPUs (AMD EPYC).", "Together these used 68 vCPU-minutes."]}}